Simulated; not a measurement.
{"formula": "SrAg2SiSe4", "space_group": "I222", "property": "band gap under pressure", "method": {"name": "r²SCAN+rVV10, from cells of slightly less and more volume with the shape and atoms relaxed, at 0 K", "program": "dft", "known_error": "In our tests of r²SCAN on nine mostly stiff crystals without moments, the gap's dE/d ln V was on average 1.0 eV from the measured one and its dE/dP 7 meV per GPa, though a soft crystal's error per GPa can be many times that."}, "notes": ["The remaining notes are on the crystal's structure and ground state.", "r²SCAN+rVV10 puts Cu's and Ag's filled d levels too high, so such a compound's gap is typically 0.6 to 1.1 eV too narrow, and can close."], "structure": {"cell": {"a": 7.057, "b": 7.105, "c": 7.842}, "sites": [["Ag", "4i", 0, 0, 0.3091], ["Sr", "2b", 0.5, 0, 0], ["Si", "2d", 0, 0.5, 0], ["Se", "8k", 0.1868, 0.3097, 0.1624]], "relaxed_in": "r²SCAN+rVV10", "starting_structure": "a calculated one, made by putting other elements into a structure from the Materials Project or the Crystallography Open Database and relaxing it with the learned potential PET-OMat"}, "values": {"gap_slope_with_pressure_meV_per_GPa": -36.8, "gap_slope_with_log_volume_eV": 1.6, "least_direct_gap_slope_with_log_volume_eV": 1.92, "hydrostatic_bulk_modulus_GPa": 43.5}, "ground_state": {"method": "r²SCAN+rVV10", "program": "dft", "energy_above_hull_meV_per_atom": 0, "band_gap_eV": 0.5, "magnetic_order": "none"}, "notes_on_the_results": {"notes": ["With 2% less and more volume (steps of 0.02 in ln V), and the shape and atoms relaxed, the pressure changes by +0.92 and −0.82 GPa, which is a bulk modulus of 43.5 GPa. Each 1% of volume changes a by 0.03%, b by 0.47% and c by 0.50%.", "The r²SCAN+rVV10 gap changes by −31 meV when squeezed and by +33 meV when stretched, so dE/d ln V is 1.60 eV and dE/dP is −36.8 meV per GPa.", "The least direct gap changes by −36 meV when squeezed and by +41 meV when stretched, so its dE/d ln V is 1.92 eV and its dE/dP is −44.1 meV per GPa."]}, "run_times": {"this_property": ["r²SCAN+rVV10 relaxation in a fixed cell, 8 runs (8 atoms, 192 k-points): from 11 s (1 step) to 23 s (4 steps) on 16 vCPUs (AMD EPYC), summing to 2.2 min.", "r²SCAN+rVV10 single point with band energies, 3 runs (8 atoms, bands at 43 k-points): from 24 s (5×5×5 k-mesh) to 26 s (108 k-points) on 4 vCPUs (AMD EPYC), summing to 74 s.", "Together these used 40 vCPU-minutes."]}}